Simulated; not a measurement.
{"material": "amorphous Si₀.₈La₀.₂O₁.₉ on Ge", "family": "amorphous insulators on silicon, germanium and other cubic channels", "design": {"channel": "Ge", "host": "Si", "guest": "La", "share": 0.2, "nitrogen": 0}, "what": "one cell of amorphous Si₀.₈La₀.₂O₁.₉", "formula": "La8O76Si32", "method": "Quenched from the melt with the learned potential PET-MAD, which also gave the vibrations, and relaxed with its cell in r²SCAN (our DFT code). The gap with vibrations is from one snapshot, so its difference from the gap at rest is noisy. A gap is at Γ. It passes over one filled level for every 20 anions, and up to as many empty ones that are spread over fewer than ten atoms. The optical permittivity is from r²SCAN in VASP.", "check_against_measurements": {"summary": "This method failed its check, against internal photoemission from one group on 12 channels and photoemission from seven groups on silicon. Between channels, a change in the insulator's conduction edge over the channel's valence edge was 0.68 eV off (root mean square), where 0.5 was allowed and predicting no change gives 0.70. A change of insulator was 0.69 eV off for electrons, against 0.64, and 0.87 for holes, against 0.92. Without silica, both were about twice as far off as predicting no change. Against internal photoemission, the conduction edges of insulators other than silica lay 0.5 eV too low on silicon, on average, and 0.5 eV too high on germanium. Barriers for holes were 0.7 eV too high on average, and Al₂O₃'s and HfO₂'s on silicon 0.9 to 2.3 eV too high. Nine of the alloy channels weren't compared, SiGe among them. The channel's gap, which the barrier for electrons subtracts, is unchecked, as are the density, the permittivity and the bonds.", "properties": {}}, "caveats": ["By our own rule, a cell is partly crystallised if its cations' strongest Bragg peak is over half a perfect crystal's. Glassy ones have 0.15 to 0.4 of it, and some lie between.", "The hybrid's gaps of these glasses can miss those of real films by about 2 eV either way. Silica's is 9.9 eV against a measured 8.9 (Afanas'ev and Stesmans, 2000)."], "quench_ps": 13.8, "partly_crystallised": false, "density_g_cm3": 3.081, "optical_permittivity_zz": 2.484, "gap_ev": {"r2scan": 4.922, "hse06": 6.217, "dielectric_dependent_pbe0": 8.455, "dielectric_dependent_pbe0_with_vibrations": 8.265}, "cations": {"La": {"anions_around": 6.875, "median_bond_angstrom": 2.511}, "Si": {"anions_around": 4.031, "median_bond_angstrom": 1.626}}, "largest_force_left_ev_angstrom": 0.041, "structure_from_learned_potential": {"lattice_angstrom": [[12.039, 0.0, 0.0], [0.0, 12.039, 0.0], [0.0, 0.0, 12.039]], "sites_fractional": [["O", 0.5677, 0.0764, 0.019], ["O", 0.1719, 0.0237, 0.2972], ["O", 0.8992, 0.7371, 0.5128], ["O", 0.3619, 0.0439, 0.0938], ["O", 0.7391, 0.1211, 0.1446], ["O", 0.8854, 0.8256, 0.9246], ["O", 0.0115, 0.6805, 0.3346], ["Si", 0.1001, 0.211, 0.5593], ["O", 0.5532, 0.6421, 0.3039], ["O", 0.6283, 0.6868, 0.6999], ["O", 0.6874, 0.4927, 0.8748], ["O", 0.6675, 0.7694, 0.9064], ["O", 0.3169, 0.5356, 0.5871], ["O", 0.5014, 0.4281, 0.9704], ["Si", 0.0454, 0.2612, 0.0377], ["O", 0.2768, 0.808, 0.6608], ["Si", 0.5123, 0.9833, 0.3048], ["Si", 0.3, 0.0847, 0.7863], ["O", 0.0193, 0.4108, 0.3342], ["O", 0.2041, 0.0301, 0.709], ["O", 0.258, 0.2018, 0.8379], ["Si", 0.3201, 0.4569, 0.4769], ["Si", 0.1904, 0.3299, 0.1589], ["Si", 0.8172, 0.8197, 0.4429], ["Si", 0.2574, 0.9304, 0.3425], ["O", 0.6924, 0.3, 0.7546], ["Si", 0.5211, 0.3545, 0.0824], ["O", 0.0723, 0.89, 0.623], ["O", 0.5136, 0.0995, 0.2347], ["La", 0.9961, 0.9624, 0.9859], ["Si", 0.9819, 0.3452, 0.8204], ["Si", 0.9456, 0.7643, 0.2499], ["O", 0.2463, 0.8255, 0.2573], ["O", 0.3092, 0.9913, 0.8861], ["O", 0.5603, 0.8827, 0.2362], ["O", 0.9779, 0.34, 0.9551], ["La", 0.3092, 0.7489, 0.8556], ["O", 0.856, 0.308, 0.3881], ["O", 0.7189, 0.4917, 0.6598], ["O", 0.3693, 0.5247, 0.3722], ["Si", 0.6857, 0.0305, 0.4989], ["O", 0.7619, 0.1216, 0.4377], ["La", 0.81, 0.1138, 0.7473], ["O", 0.9979, 0.0035, 0.7968], ["O", 0.7103, 0.7499, 0.3988], ["La", 0.4433, 0.912, 0.6041], ["O", 0.3391, 0.3732, 0.7402], ["O", 0.1239, 0.7126, 0.5201], ["O", 0.5134, 0.6311, 0.8791], ["Si", 0.474, 0.1167, 0.1071], ["Si", 0.9502, 0.3059, 0.2805], ["Si", 0.7318, 0.2525, 0.1723], ["La", 0.6675, 0.7514, 0.1472], ["O", 0.0112, 0.1836, 0.3049], ["O", 0.0102, 0.135, 0.0437], ["O", 0.7679, 0.923, 0.5145], ["O", 0.6069, 0.5908, 0.0678], ["Si", 0.3671, 0.5027, 0.7063], ["O", 0.1983, 0.2485, 0.6414], ["O", 0.3152, 0.5798, 0.7982], ["Si", 0.0724, 0.0084, 0.688], ["Si", 0.0582, 0.4251, 0.4605], ["O", 0.7752, 0.1232, 0.9306], ["O", 0.4799, 0.8198, 0.7762], ["O", 0.251, 0.4443, 0.1708], ["O", 0.1823, 0.2782, 0.0328], ["Si", 0.1772, 0.8233, 0.5721], ["La", 0.5294, 0.2588, 0.6472], ["O", 0.0475, 0.3285, 0.1611], ["O", 0.1958, 0.9051, 0.0496], ["O", 0.9571, 0.2301, 0.7638], ["O", 0.6698, 0.269, 0.2936], ["O", 0.489, 0.4252, 0.1905], ["Si", 0.221, 0.3061, 0.7598], ["O", 0.635, 0.0786, 0.6132], ["La", 0.365, 0.5861, 0.1897], ["O", 0.1925, 0.4239, 0.4566], ["Si", 0.1765, 0.8012, 0.1423], ["O", 0.3845, 0.9707, 0.3501], ["O", 0.2201, 0.6894, 0.0892], ["Si", 0.7032, 0.0669, 0.0251], ["O", 0.4441, 0.2443, 0.0806], ["O", 0.4148, 0.3601, 0.4987], ["O", 0.6517, 0.3161, 0.085], ["O", 0.1146, 0.3804, 0.7945], ["O", 0.5057, 0.7835, 0.4859], ["Si", 0.7479, 0.4223, 0.7742], ["O", 0.8818, 0.4316, 0.7883], ["O", 0.0037, 0.5389, 0.5074], ["Si", 0.7629, 0.8681, 0.9002], ["O", 0.7326, 0.9327, 0.0243], ["Si", 0.5753, 0.7341, 0.8149], ["O", 0.576, 0.0023, 0.4244], ["O", 0.0425, 0.8198, 0.1677], ["O", 0.8886, 0.8585, 0.3338], ["O", 0.411, 0.0952, 0.7114], ["O", 0.5047, 0.4975, 0.6867], ["Si", 0.1411, 0.1535, 0.3225], ["Si", 0.0078, 0.6674, 0.4695], ["Si", 0.585, 0.7, 0.4208], ["Si", 0.3256, 0.9452, 0.0131], ["O", 0.6009, 0.5882, 0.5056], ["La", 0.5508, 0.4338, 0.3693], ["O", 0.0234, 0.3193, 0.5374], ["O", 0.397, 0.8347, 0.0087], ["O", 0.2354, 0.8949, 0.4711], ["O", 0.8487, 0.7135, 0.1777], ["O", 0.7403, 0.94, 0.7933], ["O", 0.2217, 0.234, 0.2497], ["Si", 0.5838, 0.5353, 0.9498], ["Si", 0.7397, 0.2514, 0.4122], ["O", 0.652, 0.3057, 0.4982], ["O", 0.17, 0.1718, 0.4516], ["Si", 0.6131, 0.5684, 0.6394], ["O", 0.0289, 0.1031, 0.6003], ["O", 0.8535, 0.305, 0.1816]]}, "structure_after_r2scan": {"lattice_angstrom": [[11.705, 0.324, 0.217], [0.324, 12.192, 0.176], [0.217, 0.176, 12.197]], "sites_fractional": [["O", 0.5712, 0.1002, 0.0122], ["O", 0.1745, 0.0206, 0.3001], ["O", 0.8973, 0.7361, 0.5135], ["O", 0.3614, 0.0548, 0.0777], ["O", 0.7404, 0.1132, 0.144], ["O", 0.8883, 0.8371, 0.9311], ["O", 0.0233, 0.6823, 0.3366], ["Si", 0.1068, 0.2115, 0.5547], ["O", 0.5522, 0.6463, 0.3063], ["O", 0.6281, 0.68, 0.6972], ["O", 0.6753, 0.4875, 0.875], ["O", 0.6755, 0.7675, 0.8914], ["O", 0.2898, 0.5248, 0.5956], ["O", 0.4896, 0.4422, 0.9874], ["Si", 0.0596, 0.2693, 0.0375], ["O", 0.2728, 0.7952, 0.6618], ["Si", 0.5178, 0.9884, 0.3067], ["Si", 0.2992, 0.0816, 0.7812], ["O", 0.0131, 0.4109, 0.3299], ["O", 0.2199, 0.0225, 0.6937], ["O", 0.241, 0.1946, 0.8297], ["Si", 0.3136, 0.4571, 0.483], ["Si", 0.1998, 0.3317, 0.1599], ["Si", 0.8114, 0.8157, 0.4412], ["Si", 0.2612, 0.922, 0.3418], ["O", 0.6892, 0.2936, 0.7638], ["Si", 0.5172, 0.3594, 0.092], ["O", 0.0719, 0.894, 0.6165], ["O", 0.5063, 0.0983, 0.2274], ["La", 0.9901, 0.9814, 0.9858], ["Si", 0.9781, 0.3425, 0.824], ["Si", 0.9497, 0.7634, 0.2517], ["O", 0.2531, 0.823, 0.2547], ["O", 0.3023, 0.99, 0.8816], ["O", 0.583, 0.8895, 0.2474], ["O", 0.9825, 0.345, 0.9568], ["La", 0.3098, 0.7443, 0.8663], ["O", 0.8506, 0.3098, 0.3816], ["O", 0.7082, 0.4791, 0.6592], ["O", 0.367, 0.5327, 0.3848], ["Si", 0.6848, 0.0338, 0.4965], ["O", 0.7709, 0.1148, 0.4314], ["La", 0.8144, 0.114, 0.7481], ["O", 0.0118, 0.002, 0.7958], ["O", 0.711, 0.7422, 0.4007], ["La", 0.427, 0.9107, 0.601], ["O", 0.3361, 0.3695, 0.7442], ["O", 0.1228, 0.7049, 0.5259], ["O", 0.5082, 0.64, 0.8801], ["Si", 0.4687, 0.1266, 0.103], ["Si", 0.9511, 0.3062, 0.2764], ["Si", 0.7321, 0.2435, 0.1717], ["La", 0.6713, 0.7496, 0.1485], ["O", 0.0166, 0.1856, 0.3068], ["O", 0.0364, 0.1434, 0.0445], ["O", 0.7563, 0.9168, 0.5116], ["O", 0.6022, 0.598, 0.0665], ["Si", 0.3505, 0.5017, 0.7113], ["O", 0.2048, 0.2514, 0.6323], ["O", 0.3002, 0.5784, 0.8049], ["Si", 0.0824, 0.0062, 0.6826], ["Si", 0.0538, 0.4222, 0.4528], ["O", 0.8033, 0.0982, 0.9412], ["O", 0.4777, 0.8233, 0.7716], ["O", 0.2526, 0.4444, 0.1806], ["O", 0.1978, 0.2937, 0.032], ["Si", 0.1758, 0.8123, 0.5717], ["La", 0.5269, 0.2553, 0.6479], ["O", 0.0519, 0.3309, 0.1608], ["O", 0.1986, 0.9156, 0.0546], ["O", 0.9588, 0.2254, 0.7795], ["O", 0.6665, 0.2589, 0.2929], ["O", 0.4934, 0.4273, 0.202], ["Si", 0.2169, 0.3034, 0.7515], ["O", 0.6426, 0.087, 0.6105], ["La", 0.3606, 0.5868, 0.1996], ["O", 0.1922, 0.4177, 0.4469], ["Si", 0.1822, 0.8097, 0.1415], ["O", 0.3875, 0.9644, 0.349], ["O", 0.23, 0.6999, 0.0845], ["Si", 0.7053, 0.0617, 0.0274], ["O", 0.4351, 0.2566, 0.0908], ["O", 0.4163, 0.3628, 0.5044], ["O", 0.651, 0.3121, 0.0856], ["O", 0.1068, 0.3817, 0.7829], ["O", 0.4998, 0.7868, 0.4846], ["Si", 0.7376, 0.4154, 0.7761], ["O", 0.8732, 0.4267, 0.7887], ["O", 0.0003, 0.5361, 0.5022], ["Si", 0.7608, 0.8711, 0.899], ["O", 0.7092, 0.9264, 0.0224], ["Si", 0.5776, 0.7361, 0.8097], ["O", 0.5705, 0.0194, 0.4256], ["O", 0.0445, 0.8245, 0.1697], ["O", 0.8844, 0.8562, 0.3323], ["O", 0.417, 0.0967, 0.7125], ["O", 0.4901, 0.5066, 0.6866], ["Si", 0.1498, 0.1511, 0.3219], ["Si", 0.01, 0.6643, 0.4699], ["Si", 0.5819, 0.6999, 0.4212], ["Si", 0.3292, 0.9519, 0.0084], ["O", 0.596, 0.5882, 0.5068], ["La", 0.5559, 0.4375, 0.3762], ["O", 0.0205, 0.3166, 0.5305], ["O", 0.4069, 0.842, 0.0066], ["O", 0.2382, 0.8789, 0.4677], ["O", 0.857, 0.7094, 0.1832], ["O", 0.7386, 0.9494, 0.7952], ["O", 0.2308, 0.2288, 0.2453], ["Si", 0.5756, 0.5414, 0.955], ["Si", 0.74, 0.2436, 0.4073], ["O", 0.6517, 0.2992, 0.4962], ["O", 0.1804, 0.1672, 0.4487], ["Si", 0.6043, 0.5668, 0.6393], ["O", 0.0346, 0.1088, 0.6039], ["O", 0.8554, 0.2935, 0.1789]]}, "run_times": ["r²SCAN and HSE06 on the channel's crystal in our DFT code (8 atoms): 44 s on 16 vCPUs (Intel Xeon).", "melt, quench and vibrations of the glass with PET-MAD, 6 runs (116 atoms): 2,178 to 2,872 s each on 4 vCPUs (AMD EPYC).", "r²SCAN relaxation of the glass in our DFT code, 6 runs (116 atoms): 149 to 492 s each on 16 vCPUs (AMD EPYC).", "levels of the glass in our DFT code, once with HSE06 and twice with dielectric-dependent PBE0, 6 runs (116 atoms): 288 to 485 s each on 16 vCPUs (AMD EPYC, Intel Xeon).", "melt and quench of the insulator on the channel with PET-MAD, 10 runs (249 atoms): 640 to 3,905 s each on 16 vCPUs (AMD EPYC, Intel Xeon).", "r²SCAN relaxation of the stack in our DFT code, 10 runs (249 atoms): 284 to 682 s each on 16 vCPUs (AMD EPYC, Intel Xeon)."]}